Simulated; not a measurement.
{"formula": "ThAl4C4", "space_group": "I4/m", "property": "electronic permittivity and Born charges", "method": {"name": "HSE06 perturbation theory, with the ions held, on the structure from r²SCAN", "program": "dft", "known_error": "In our tests of HSE06 on 19 crystals without moments, the electronic permittivity was typically 2% from the measured one, and at worst 35% too low."}, "notes": ["The indices and the reflectance, at normal incidence, hold well below the gap and above the vibrations, and the polarisability is by Clausius and Mossotti's relation. A single permittivity is a mean over directions, and the single index and the reflectance follow from the mean electronic permittivity. The principal indices are listed lowest first, and the birefringence is their spread.", "Tensors have x along a and y in the plane of a and b, and a Born tensor is that of the atom at its site's listed position, with a row for each direction of the field.", "The structure's stability wasn't tested in HSE06.", "The values leave out spin–orbit coupling."], "caution": "Some of these results are doubtful; see the notes after them.", "values": {"electronic_permittivity": 10.6, "refractive_index": 3.26, "principal_refractive_indices": [3.161, 3.309, 3.309], "birefringence": 0.147, "reflectance_below_the_gap": 0.281, "electronic_polarisability_Å3_per_formula_unit": 20.5, "electronic_permittivity_tensor": [[10.9, 0, 0], [0, 10.9, 0], [0, 0, 9.99]], "born_charges_e": [{"site": "Th", "mean": 6.67, "tensor": [[6.51, 0.24, 0], [-0.24, 6.51, 0], [0, 0, 6.98]]}, {"site": "Al", "mean": 2.32, "tensor": [[2.49, 0.18, 0], [0.35, 2.34, 0], [0, 0, 2.13]]}, {"site": "C", "mean": -3.99, "tensor": [[-3.88, 0.39, 0], [0.33, -4.2, 0], [0, 0, -3.88]]}]}, "structure": {"cell": {"a": 8.223, "c": 3.333}, "sites": [["Th", "2a", 0, 0, 0], ["Al", "8h", 0.1798, 0.3584, 0], ["C", "8h", 0.2475, 0.5892, 0]], "relaxed_in": "r²SCAN", "starting_structure": "a calculated one from the Materials Project"}, "ground_state": {"method": "r²SCAN", "program": "dft", "energy_above_hull_meV_per_atom": 0, "magnetic_order": "none"}, "notes_on_the_results": {"notes": ["Those differ slightly, which adds to the error of any difference between the runs, and can by itself fail a check.", "The field's first k-mesh was too coarse, so HSE06's response is from a finer one.", "Where the gap without exact exchange is narrow or closed, as it is here, HSE06's electronic permittivity can be far off.", "The remaining notes are on the crystal's structure and ground state.", "In r²SCAN, a gap as narrow as this crystal's is often half the real one, or less."]}, "run_times": {"this_property": ["HSE06 single point (9 atoms, 81 k-points): 11 s on 16 vCPUs (AMD EPYC).", "HSE06 DFPT permittivity and Born charges with their ground state (9 atoms, 81 k-points): 7.7 min on 16 vCPUs (AMD EPYC).", "HSE06 DFPT permittivity and Born charges with their ground state (9 atoms, 375 k-points, further k-points of its own for the field's response): 60 s on 32 vCPUs (AMD EPYC).", "Together these used 2.6 vCPU-hours."]}}